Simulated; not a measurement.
{"series": "Loss of dmae from MMe2(dmae) as a radical, in the gas", "what_changes": "the central atom, M", "about": "These values are gathered from the members' own records, and the series may have further members that aren't given here. A pair of members is compared in the methods that have both. The methods disagree on it if two put it in opposite orders, each by more than any stated margin, and it's otherwise too close to tell if one is within that margin. Signs are counted likewise. A percentage is null where the mean size is within the margin. Agreement between methods doesn't show that they're right.", "quantities": [{"quantity": "the reaction's enthalpy at 298 K, in kJ/mol", "methods_and_checks": ["Single points, in Gaussian bases, on PBE0-D3(BJ) structures, with shared vibrational and spin–orbit terms. CCSD(T) is in a triple-zeta basis, with MP2's correction to quadruple zeta. A member may never have been made. The check that follows covers only the members that are marked as within it. On 36 measured main-group bond enthalpies (nearly all to H, halogens or alkyls, and none of them to Ga or In), ωB97M-V is off by a mean of 10 kJ/mol (3.1%), and passes the marks that were set beforehand."], "members": [{"member": "BMe2(dmae)", "ωB97M-V": 584.8, "PBE0-D3(BJ)": 546.3, "r²SCAN-D4": 519.2, "ωB97M(2)": 590.9, "CCSD(T)": 597.4}, {"member": "AlMe2(dmae)", "ωB97M-V": 581.2, "PBE0-D3(BJ)": 536.9, "r²SCAN-D4": 525.1, "ωB97M(2)": 580.5, "CCSD(T)": 589.4}, {"member": "GaMe2(dmae)", "ωB97M-V": 459.8, "PBE0-D3(BJ)": 431.1, "r²SCAN-D4": 418.4, "ωB97M(2)": 472.9, "CCSD(T)": 484.3}, {"member": "InMe2(dmae)", "ωB97M-V": 397.8, "PBE0-D3(BJ)": 365.5, "r²SCAN-D4": 351.8, "ωB97M(2)": 406.8, "CCSD(T)": 413.9}], "agreement": {"margin": 4.0, "all methods": {"on_each_member's_sign": {"agree": 4, "disagree": 0}, "on_each_pair's_order": {"agree": 5, "disagree": 1}}, "PBE0-D3(BJ) against ωB97M-V": {"on_each_member's_sign": {"agree": 4, "disagree": 0}, "on_each_pair's_order": {"agree": 5, "disagree": 0, "too_close_to_tell": 1}, "mean_difference": -36.0, "mean_absolute_difference_as_percent_of_the_mean_size": 7.1, "mean_absolute_difference_in_changes_between_members_as_percent_of_their_mean_size": 7.8}, "r²SCAN-D4 against ωB97M-V": {"on_each_member's_sign": {"agree": 4, "disagree": 0}, "on_each_pair's_order": {"agree": 5, "disagree": 0, "too_close_to_tell": 1}, "mean_difference": -52.3, "mean_absolute_difference_as_percent_of_the_mean_size": 10.3, "mean_absolute_difference_in_changes_between_members_as_percent_of_their_mean_size": 12.1}, "ωB97M(2) against ωB97M-V": {"on_each_member's_sign": {"agree": 4, "disagree": 0}, "on_each_pair's_order": {"agree": 5, "disagree": 0, "too_close_to_tell": 1}, "mean_difference": 6.87, "mean_absolute_difference_as_percent_of_the_mean_size": 1.4, "mean_absolute_difference_in_changes_between_members_as_percent_of_their_mean_size": 6.5}, "CCSD(T) against ωB97M-V": {"on_each_member's_sign": {"agree": 4, "disagree": 0}, "on_each_pair's_order": {"agree": 5, "disagree": 0, "too_close_to_tell": 1}, "mean_difference": 15.3, "mean_absolute_difference_as_percent_of_the_mean_size": 3.0, "mean_absolute_difference_in_changes_between_members_as_percent_of_their_mean_size": 7.7}}}]}